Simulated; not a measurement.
{"formula": "IrPdCuSn", "space_group": "F-43m", "property": "relaxed structure and formation energy", "method": {"name": "r²SCAN", "program": "our DFT code", "known_error": "On alloys and other crystals with few anions or none in our tests, it missed measured formation enthalpies by 0.05 eV per atom and volumes by 1.5% on average. Its competing phases and elements may have used any of our builds. Put on one zero, their energies agreed within 0.13 meV per atom in nine of ten, but about one magnetic run in fifty ended in another state."}, "notes": ["A learned potential took the relaxation's first steps, and DFT finished it. No distortion of lower symmetry was looked for, except any that an order of spins or orbitals brings, so the crystal may be unstable against one.", "The values with spin–orbit coupling rest on a further run, with no atom moved. All the others leave it out. In our tests on six compounds, our DFT code and VASP differed by 0.01 eV per atom on average in the coupling's effect on the formation energy.", "The hull is built from a list of measured and predicted phases of these elements, in the same method. Most of those were relaxed by a learned potential and then loosely by DFT, which in a few left the potential's cell as it was.", "In our tests the cohesive energies of 22 transition metals missed by 0.4 eV per atom on average, and a compound carries its elements' errors in proportion.", "The states at the Fermi level are averaged over about 0.1 eV.", "The formation energy is relative to fcc Ir, fcc Pd (ferromagnetic in r²SCAN, unlike the real metal; the moments lower that metal by about 10 meV per Pd atom), fcc Cu and grey Sn.", "Our list of phases has no other structure of this formula, so none was compared.", "r²SCAN puts grey tin, the reference for Sn, about 0.1 eV per atom too far below white tin, the metal (against the real difference in Mehl et al., arXiv:2010.07168). So a metal's formation energy can be about 0.1 eV too high for each Sn atom, as our fit to measured intermetallics also finds, with a wide scatter. That changes its energy above the hull only where elemental Sn is a competing phase."], "caution": "Some of these results are doubtful; see the notes after them.", "structure": {"cell": {"a": 6.231}, "sites": [["Ir", "4a", 0, 0, 0], ["Pd", "4b", 0.5, 0.5, 0.5], ["Cu", "4c", 0.25, 0.25, 0.25], ["Sn", "4d", 0.75, 0.75, 0.75]], "relaxed_in": "r²SCAN", "before_relaxation": {"source": "a calculated one from the Alexandria database", "space_group": "F-43m", "cell": {"a": 6.301}, "sites": [["Ir", "4a", 0, 0, 0], ["Pd", "4b", 0.5, 0.5, 0.5], ["Cu", "4c", 0.25, 0.25, 0.25], ["Sn", "4d", 0.75, 0.75, 0.75]]}}, "values": {"formation_energy_eV_per_atom": -0.198, "energy_above_hull_meV_per_atom": 64, "cohesive_energy_eV_per_atom": 4.79, "band_gap_eV": 0.0, "states_at_fermi_level_per_eV_per_atom": 0.46, "unenhanced_sommerfeld_coefficient_mJ_per_K2_per_mol_of_atoms": 1.07, "density_g_per_cm3": 13.21, "volume_Å3_per_atom": 15.12, "magnetic_order": "none", "formation_energy_with_spin_orbit_eV_per_atom": -0.184, "band_gap_with_spin_orbit_eV": 0.0, "states_at_fermi_level_with_spin_orbit_per_eV_per_atom": 0.47, "dimensions_of_bonding": 3, "is_polar": false, "nearest_neighbours_Å": {"Ir–Cu": 2.7, "Ir–Sn": 2.7, "Pd–Cu": 2.7}, "neighbours": {"Ir": "4 Cu at 2.70 Å, 4 Sn at 2.70 Å and 6 Pd at 3.12 Å", "Pd": "4 Cu at 2.70 Å, 4 Sn at 2.70 Å and 6 Ir at 3.12 Å", "Cu": "4 Pd at 2.70 Å, 4 Ir at 2.70 Å and 6 Sn at 3.12 Å", "Sn": "4 Ir at 2.70 Å, 4 Pd at 2.70 Å and 6 Cu at 3.12 Å"}, "lowest_mixture_of_other_formulas": [{"formula": "IrPdSn2", "space_group": "Pmc2_1", "share_of_atoms": 0.333, "formation_energy_eV_per_atom": -0.39, "structure_is_by_analogy": true}, {"formula": "Pd2Sn", "space_group": "Pnma", "share_of_atoms": 0.25, "formation_energy_eV_per_atom": -0.528, "structure_is_from": "the Materials Project"}, {"formula": "Cu", "share_of_atoms": 0.25}, {"formula": "Ir", "share_of_atoms": 0.167}], "energy_above_that_mixture_meV_per_atom": 64}, "notes_on_the_results": {"notes": ["In a separate calculation of its elastic constants at 0 K, a strain lowered the structure's energy, so it came out mechanically unstable. These values are for it undistorted.", "No lower state came from starting with parallel or opposed spins. The first, coarse run had moments, which died in the relaxation."]}, "run_times": {"relaxation_and_ground_state": ["The learned potential PET-MAD, first guess at the structure, which DFT may not use (4 atoms): 18 s on 4 vCPUs (AMD EPYC).", "Our DFT code, r²SCAN single point, 12 runs: from 4 s (4 atoms, 8×8×8 k-mesh, light settings) to 28 s (8 atoms, 256 k-points, spin-polarised, light settings) on 4 vCPUs (Intel Xeon), summing to 3.2 min.", "Our DFT code, r²SCAN relaxation, 3 runs (4 atoms): from 12 s (9×9×9 k-mesh, spin-polarised, 5 steps) to 22 s (15×15×15 k-mesh, 4 steps) on 4 vCPUs (Intel Xeon), summing to 52 s.", "Our DFT code, r²SCAN single point with band energies (4 atoms, 9×9×9 k-mesh, bands at 132 k-points): 16 s on 4 vCPUs (Intel Xeon).", "Our DFT code, r²SCAN single point with density of states (4 atoms, 13×13×13 k-mesh): 11 s on 4 vCPUs (Intel Xeon).", "Our DFT code, r²SCAN+SOC single point with density of states (4 atoms, 13×13×13 k-mesh): 10 s on 16 vCPUs (AMD EPYC).", "Together these used 22 vCPU-minutes."]}}